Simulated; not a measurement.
{"fragment": "CH2CHCH", "formula": "C3H4", "covered_by": "AlCl*, 6 in the cell, or 5.9 a nm²", "face": "RhAl(110)", "about": "Part of a network of reactions for the thermal atomic layer deposition of RhAl on itself. The slab was cut from the crystal at rev-vdW-DF2's lattice (a = 2.990 Å), and is 6.4 Å thick, with its lowest 50% of atoms held and Al and Rh outermost. In rev-vdW-DF2 it had the lowest surface energy of 8 endings of 5 low-index faces that aren't polar, each in its smallest cell, at chemical potentials midway between those of the film's equilibria with its two neighbouring solids. In rev-vdW-DF2's tests of this slab with Cl, CO and an adatom, a finer k-mesh than the energies' moved an energy of adsorption by up to 0.04 eV (2.3%), a wider cell (where the site was the same) by 0.009 eV (0.5%), and more held layers by 0.06 eV (3.7%), where the percentages are of those energies' mean size.", "method": "Plane-wave PAW DFT in our DFT code. rev-vdW-DF2 made the structures and vibrations, from starts that learned potentials proposed, and r²SCAN+rVV10, optB88-vdW and RPBE are single points on those structures. optB88-vdW is close kin to rev-vdW-DF2, so their agreement shows little. RPBE has no dispersion, so it binds large fragments too weakly, to the slab and to each other. A star marks what is adsorbed. Energies are electronic, with no zero-point energy unless they say so. PET-MAD ran with D3 dispersion. The slab is Al32Rh32, with its lowest 32 atoms held, in a cell of 1.01 nm² by 22.5 Å, with a dipole correction. Its k-mesh is 2×2 shifted for structures and 3×3 for energies, which are extrapolated from a Gaussian smearing of 0.2 eV. Each energy had a search for lower electronic states. rev-vdW-DF2's also tested for a magnet, and the other methods have spin only where it found one. In a bond or a structure the slab's atoms are marked (s) and the layer's (l), and z is from the slab's highest atom under the layer alone. Atoms count as bonded within 1.22 times the sum of their covalent radii plus 0.1 Å, and hollows of different stacking aren't told apart. Wavenumbers are with the slab held still, so by the reduced mass the stretch of a bond to one of its atoms is too low, by up to about half where that atom is much the lighter. The layer is held still too, so the stretch of a heavy atom's bond to one of its light atoms can be several times too low. The layer's copies are spectators, and whatever the equation names is added to them. Every structure has that same count, which stay whole on the slab but are arranged anew, and its energy is taken against the layer alone, as its own search arranged it, which needn't be the lowest way. What is added can squeeze the spectators into the rest of a small cell, which can cost more than on a wide face at this coverage. Only a metal atom that is added, bare or in a complex, may bond to spectators, and not if one of its ligands is their like. Any other bond to one counts as another species, and so as another step. Whether such a layer would form, or last at a process's temperature, isn't tested here.", "the_layer_alone_in_rev-vdW-DF2": {"copies_by_their_bonds": {"Al to 2 Al and 2 Rh": 6}, "contacts_of_bonding_length_between_copies": {"Al–Cl": 4, "Al–Al": 4}}, "known_errors": ["Against 9 binding energies of H, O and small molecules on Ru, Rh and Ir, derived from measurements, the mean absolute error was 0.33 eV (29% of the mean size) in rev-vdW-DF2, 0.49 (43%) in r²SCAN+rVV10, 0.33 (29%) in optB88-vdW and 0.29 (25%) in RPBE. In rev-vdW-DF2, all of them were too strong. RPBE's error is mostly that of NH₃ and two alkanes, which it binds too weakly or not at all. In rev-vdW-DF2, 7 differences between them of over 0.2 eV (0.61 on average) were 25% off, and 100% had the right sign. So rev-vdW-DF2 missed our pass mark (0.2 eV and 25%, with differences under 50% off and 85% right in sign). Trends between faces are barely tested. No measured case had a halogen, a precursor or a large ligand, or was on Mo or a compound.", "That check is of clean faces. Among spectators only two values were checked, water's binding among O on Ru and CO's barrier to burning among O on Rh (with 0.44 of a layer, against the measured 0.5), and the mean absolute error was 0.18 eV (20% of the mean size) in rev-vdW-DF2, 0.33 (37%) in r²SCAN+rVV10, 0.18 (21%) in optB88-vdW and 0.27 (30%) in RPBE. These are too few for a pass.", "A lower arrangement may exist. A fragment that is no step's reactant has seldom had such a start.", "Of 161 random states and tops on covered faces, a search twice as long from another seed found one lower by over 0.1 eV for 29 (18%), by 1.12 eV at most, and only a higher one for 25. It found one for 1 of the 2 that had none.", "In 14 random cases with no spin in the narrower cells, VASP's r²SCAN+rVV10 gave the saddles' heights over their two ends within 0.008 eV of this program's on average (1.0% of their mean size), and 0.04 eV at worst."], "search": "The learned potential PET-MAD relaxed 72 starts, and then 48 changes to the lowest. Some were set aside, as it bonded to a spectator (49 starts); a spectator broke up (11 starts); it broke up (1 start). Another learned potential relaxed the lowest again. DFT relaxed 5 of the proposed structures.", "reaction": "3 CH4(g) → CH2CHCH* + 4 H2(g)", "its_energy_eV": {"covered": {"rev-vdW-DF2": 4.38, "r²SCAN+rVV10": 4.66, "optB88-vdW": 4.38, "RPBE": 5.7, "range": "1.32 eV, 28% of their mean size (0.28 eV without RPBE)", "signs": "agree"}, "clean": {"rev-vdW-DF2": 3.22, "r²SCAN+rVV10": 3.45, "optB88-vdW": 3.27, "RPBE": 4.3}}, "rise_from_the_clean_face_eV": {"rev-vdW-DF2": 1.17, "r²SCAN+rVV10": 1.21, "optB88-vdW": 1.11, "RPBE": 1.4, "range": "0.29 eV, 24% of their mean size (0.10 eV without RPBE)", "signs": "agree"}, "in_rev-vdW-DF2": {"bonded": "C to 1 Al and 1 Rh; C to 1 Rh (×2)", "bonded_on_the_clean_face": "C to 1 Al and 1 Rh (×2); C to 1 Al", "bonds_to_the_slab_Å": {"C1–Al(s)": [1.98], "C1–Rh(s)": [2.38], "C3–Rh(s)": [2.14], "C5–Rh(s)": [2.28]}, "own_bonds_Å": {"C1–H2": 1.1, "C1–C3": 1.44, "C3–H4": 1.1, "C3–C5": 1.42, "C5–H6": 1.09, "C5–H7": 1.09}, "bader_charge_e": -0.87, "bader_charges_e": {"C1": -0.73, "H2": 0.02, "C3": -0.09, "H4": -0.01, "C5": -0.14, "H6": 0.06, "H7": 0.03}, "work_function_eV": {"the_layer_alone": 4.82, "with_it": 4.82}, "wavenumbers_cm-1": "141 188 222 287 355 501 557 708 753 869 930 960 1089 1151 1199 1353 1433 2938 2958 3012 3099", "to_the_nearest_spectators_Å": ["H2–Al(l) 2.65", "H6–Cl(l) 2.81", "H4–Al(l) 2.86"], "structure_Å": "C1 0.00 0.00 1.75; H2 0.03 -0.99 2.22; C3 1.14 0.80 2.10; H4 1.05 1.88 2.26; C5 2.41 0.18 2.29; H6 2.42 -0.87 2.61; H7 3.26 0.78 2.62; Al(s) -1.05 0.28 0.10; Rh(s) 1.72 0.26 0.11; Al(l) -0.93 -3.43 1.81; Cl(l) 3.19 -3.29 3.82; Al(l) -0.98 3.85 1.82"}, "doubts": ["Some of these results are doubtful; see the notes after them."], "notes_on_the_results": {"doubts": ["In rev-vdW-DF2 4 of 5 starts of CH2CHCH* didn't stay as they were. The lowest of those bonded to a spectator, or changed or pushed off one, 0.94 eV below the given state, which may be short-lived."]}, "run_times": ["a search for a fragment's layers with the learned potential PET-MAD (86 atoms): 1,918 s on 16 vCPUs (AMD EPYC).", "anneals by molecular dynamics, and relaxations with a learned potential, and not DFT (76 atoms): 115 s on one shared H100.", "relaxations with a learned potential, and not DFT, 2 runs (76 to 83 atoms): 1 to 2 s each on one shared H100.", "rev-vdW-DF2 relaxation of a slab in our DFT code, 10 runs (76 to 83 atoms): 47 to 445 s each on 16 vCPUs (AMD EPYC, Intel Xeon).", "rev-vdW-DF2 single point on a slab in our DFT code, with a search for lower electronic states, 4 runs (76 to 83 atoms): 18 to 468 s each on 16 vCPUs (AMD EPYC, Intel Xeon).", "a search for a fragment's poses with the learned potential PET-MAD (71 atoms): 294 s on 16 vCPUs (AMD EPYC).", "a search for a fragment's poses among spectators with the learned potential PET-MAD (83 atoms): 461 s on 16 vCPUs (AMD EPYC).", "r²SCAN+rVV10 single point on a slab in our DFT code, with a search for lower electronic states, 2 runs (76 to 83 atoms): 87 to 190 s each on 16 vCPUs (AMD EPYC, Intel Xeon).", "optB88-vdW single point on a slab in our DFT code, with a search for lower electronic states, 2 runs (76 to 83 atoms): 31 to 41 s each on 16 vCPUs (AMD EPYC).", "RPBE single point on a slab in our DFT code, with a search for lower electronic states, 2 runs (76 to 83 atoms): 34 to 54 s each on 16 vCPUs (AMD EPYC, Intel Xeon).", "rev-vdW-DF2 force constants of an adsorbate by finite differences in our DFT code, 2 runs (83 atoms): 316 to 527 s each on 16 vCPUs (Intel Xeon)."]}